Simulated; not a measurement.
{"step": "Ti(CH3C(CH2)CH3)(CH3)Cl2* → Ti(CH3)Cl2* + CH3C(CH2)CH3*", "face": "Al₃Ti(110)", "about": "Part of a network of reactions for the thermal atomic layer deposition of Al3Ti on itself. The slab was cut from the crystal at rev-vdW-DF2's lattice (a = 3.833, c = 8.610 Å), and is 8.1 Å thick, with its lowest 57% of atoms held and Al outermost. In rev-vdW-DF2 it had the lowest surface energy of 23 endings of 9 low-index faces that aren't polar, each in its smallest cell, at chemical potentials midway between those of the film's equilibria with its two neighbouring solids. In rev-vdW-DF2's tests of this slab with Cl, CO and an adatom, a finer k-mesh than the energies' moved an energy of adsorption by up to 0.03 eV (1.9%), a wider cell (where the site was the same) by 0.007 eV (0.5%), and more held layers by 0.07 eV (4.5%), where the percentages are of those energies' mean size.", "method": "Plane-wave PAW DFT in our DFT code. rev-vdW-DF2 made the structures and vibrations, from starts that learned potentials proposed, and r²SCAN+rVV10, optB88-vdW and RPBE are single points on those structures. optB88-vdW is close kin to rev-vdW-DF2, so their agreement shows little, and RPBE has no dispersion, so it binds large fragments too weakly. A star marks what is adsorbed. Each fragment is alone in its cell on a clean face, where a film that grows is crowded and rough. Energies are electronic, with no zero-point energy unless they say so. The slab is Al66Ti18, with its lowest 48 atoms held, in a cell of 1.40 nm² by 27.5 Å, with a dipole correction. Its k-mesh is 2×2 shifted for structures and 3×3 shifted for energies, which are extrapolated from a Gaussian smearing of 0.2 eV. Each energy had a search for lower electronic states. rev-vdW-DF2's also tested for a magnet, and the other methods have spin only where it found one. Wavenumbers are with the slab held still, so by the reduced mass the stretch of a bond to one of its atoms is too low, by up to about half where that atom is much the lighter. Reactants and products are each at their lowest found, and apart, from runs that aren't among those timed here. Atoms count as bonded within 1.22 times the sum of their covalent radii plus 0.1 Å, and hollows of different stacking aren't told apart.", "search": "The learned potential PET-MAD began 32 scans, and refined the lowest, which it also tried at 24 other places. Another learned potential climbed from 32 copies of the lowest tops. DFT tried 3 of the lowest paths, and a lower one may exist. Moves between sites and conformers are taken to be faster than the step. One calculator jumped between all these structures, which is the likely cause of any warning on its trajectory's energy.", "known_errors": ["Against 15 barriers of small molecules on Ru, Rh, Ir and NiAl, derived from measurements (three are those of functionals that match molecular beams, one of them RPBE), the mean absolute error was 0.41 eV (46% of the mean size) in rev-vdW-DF2, 0.50 (55%) in r²SCAN+rVV10, 0.35 (39%) in optB88-vdW and 0.16 (18%) in RPBE. On average rev-vdW-DF2 put the 7 from the gas 0.56 eV (77%) too low, the 5 splittings on the surface 0.29 eV (31%) too low and the 3 recombinations 0.28 eV (22%) too high. In rev-vdW-DF2, 29 differences between them of over 0.2 eV (0.87 on average) were 58% off, and 86% had the right sign. So rev-vdW-DF2 missed our pass mark (0.2 eV and 25%, with differences under 50% off and 85% right in sign). RPBE met it. Trends between faces are barely tested. No measured case had a halogen, a precursor or a large ligand, or was on Mo or a silicide.", "In all 26 whole reactions that were checked against tabulated enthalpies (of metal halides, carbonyls and RuO₄), all four methods put the way from the gaseous precursor to the film too far uphill, by a mean 1.6 to 1.9 eV a molecule (47% to 57% of the mean size). Their spread doesn't show this error, and how it's shared among the steps is unknown.", "A random 162 steps were searched again on PET-MAD alone, about three times as hard and from another seed. In rev-vdW-DF2 its top was over 0.1 eV lower (about 14% of a typical barrier) in 24, and that much higher in 11. Only 10 of the lower ones were converged saddles that lead to the products, and those were at most 0.5 eV lower.", "As a test of the program alone, VASP made r²SCAN+rVV10 single points on the same structures for 1099 steps of smaller fragments without spin. Its barriers differed from our DFT code's by a mean 0.004 eV (0.6% of their mean size), and by at most 0.03."], "outcome": "The top is a saddle that was converged on DFT's forces, with a negative curvature along its mode. DFT relaxations from its two sides gave the structures before and after it. Those could stop at 0.05 eV/Å, so either may be a shelf and no true minimum. The saddle's mode hardly changes the reacting Ti–C distance, so it's mainly another motion, such as a turn, a slide or an approach to the slab.", "top_above_the_reactants_eV": {"r²SCAN+rVV10": 0.72, "optB88-vdW": 0.75, "RPBE": 0.75}, "reaction_energy_eV": {"rev-vdW-DF2": 0.16, "r²SCAN+rVV10": 0.06, "optB88-vdW": 0.15, "RPBE": -0.32, "range": "0.48 eV, 278% of their mean size (0.10 eV without RPBE)", "signs": "differ, but only by RPBE's"}, "rates": {"about": "By transition-state theory, at kT/h over the highest in free energy of the top and the two sides, with no tunnelling, diffusion or count of equivalent paths. Where two fragments meet, a constant is per site, and is to be multiplied by both coverages. The adsorbate's atoms vibrate harmonically on a rigid slab, with imaginary modes and those under 50 cm⁻¹ raised to that, which understates the entropy of what is loosely bound.", "°C": [200, 300, 400], "forward": {"rev-vdW-DF2_zero_point_change_to_the_top_eV": 0.0, "rev-vdW-DF2_prefactor_over_the_top_at_300_°C_per_s": "4.0e+12", "log10_rate_constant_per_s": {"rev-vdW-DF2": [4.7, 6.1, 7.1], "r²SCAN+rVV10": [4.8, 6.2, 7.2], "optB88-vdW": [4.6, 6.0, 7.0], "RPBE": [4.6, 6.0, 7.0], "range": [0.2, 0.2, 0.2], "range_without_RPBE": [0.2, 0.2, 0.2]}}, "backward": {"rev-vdW-DF2_zero_point_change_to_the_top_eV": 0.0, "rev-vdW-DF2_prefactor_over_the_top_at_300_°C_per_s": "1.5e+10", "log10_rate_constant_per_s": {"rev-vdW-DF2": [4.1, 5.1, 5.8], "r²SCAN+rVV10": [3.2, 4.3, 5.2], "optB88-vdW": [3.9, 4.9, 5.7], "RPBE": [-1.1, 0.8, 2.1], "range": [5.2, 4.3, 3.7], "range_without_RPBE": [0.9, 0.8, 0.6]}}}, "in_rev-vdW-DF2": {"apart": {"Ti(CH3C(CH2)CH3)(CH3)Cl2*": "Ti to 4 Al and 1 Ti; C to 1 Al (×3); Cl to 1 Al (×2)", "Ti(CH3)Cl2*": "Ti to 4 Al and 1 Ti; C to 1 Al; Cl to 1 Al (×2)", "CH3C(CH2)CH3*": "no bond to the slab"}, "along_the_path": {"before": {"eV_against_the_top_on_the_structures_mesh": -0.24, "parting_Ti1–C5_Å": 2.51, "bonded": "Ti to 4 Al and 1 Ti; C to 1 Al (×3); Cl to 1 Al (×2)"}, "top": {"eV_against_the_top_on_the_structures_mesh": 0.0, "parting_Ti1–C5_Å": 2.79, "bonded": "Ti to 4 Al and 1 Ti; C to 2 Al; C to 1 Al (×2); Cl to 1 Al (×2)"}, "after": {"eV_against_the_top_on_the_structures_mesh": -0.14, "parting_Ti1–C5_Å": 3.15, "bonded": "Ti to 4 Al and 1 Ti; C to 2 Al; C to 1 Al (×2); Cl to 1 Al (×2)"}}, "at_the_top": {"bonds_to_the_slab_Å": {"Ti1–Al(s)": [2.71, 2.76, 3.04, 3.04], "Ti1–Ti(s)": [2.72], "C2–Al(s)": [2.07, 2.5], "C5–Al(s)": [2.18], "C14–Al(s)": [2.14], "Cl18–Al(s)": [2.36], "Cl19–Al(s)": [2.32]}, "own_bonds_Å": {"C2–C5": 1.56, "C5–C6": 1.53, "C5–C10": 1.54, "Ti1–C14": 2.33, "Ti1–Cl18": 2.49, "Ti1–Cl19": 2.5}, "bader_charge_e": -2.42, "bader_charges_e": {"Ti1": 1.13, "C2": -0.73, "C5": -0.54, "C6": 0.0, "C10": 0.01, "C14": -0.71, "Cl18": -0.77, "Cl19": -0.79}, "work_function_eV": {"clean": 4.3, "with_it": 4.1}, "d_band_centre_of_the_bonded_atoms_when_clean_eV": 1.23, "largest_move_of_a_slab_atom_Å": 0.14, "wavenumbers_cm-1": "44i 55 81 88 103 132 160 167 180 185 203 225 229 247 255 278 291 303 345 365 390 394 432 493 551 557 631 763 908 927 979 1002 1026 1081 1138 1183 1199 1344 1357 1364 1378 1391 1421 1433 1441 1448 2841 2863 2871 2894 2899 2941 2951 2952 3003 3029 3044", "structure_Å": "Ti1 0.00 0.00 1.46; C2 3.08 -2.51 1.80; H3 3.17 -3.61 1.79; H4 3.82 -2.14 2.54; C5 1.65 -2.10 2.27; C6 1.80 -1.15 3.45; H7 2.11 -1.74 4.33; H8 2.55 -0.38 3.29; H9 0.86 -0.64 3.77; C10 0.91 -3.36 2.76; H11 1.57 -3.89 3.47; H12 0.66 -4.06 1.95; H13 -0.01 -3.12 3.30; C14 -1.65 -1.47 2.20; H15 -1.03 -1.14 3.06; H16 -2.63 -0.97 2.31; H17 -1.80 -2.55 2.38; Cl18 -1.62 1.66 2.35; Cl19 1.59 1.76 2.27; Ti(s) -0.06 0.18 -1.25; Al(s) 1.33 2.32 0.03; Al(s) -1.46 -1.92 0.11; Al(s) -1.45 2.29 0.08; Al(s) 1.31 -1.96 0.12; Al(s) 4.05 -1.92 0.07"}}, "doubts": ["Some of these results are doubtful; see the notes after them."], "notes_on_the_results": {"doubts": ["Ti(CH3)Cl2* has a moment in r²SCAN+rVV10 that differs from rev-vdW-DF2's by over 2 μB, so that energy may include the slab's own magnetism."]}, "run_times": ["a search for a fragment's poses with the learned potential PET-MAD (103 atoms): 755 s on 16 vCPUs (AMD EPYC).", "a search for a step's saddles with the learned potential PET-MAD (103 atoms): 1,759 s on 16 vCPUs (Intel Xeon).", "rev-vdW-DF2 search for a saddle and its ends in our DFT code, with the learned potential PET-MAD choosing the steps, 2 runs (103 atoms): 1,003 to 1,203 s each on 16 vCPUs (Intel Xeon).", "rev-vdW-DF2 relaxation of a slab in our DFT code (84 atoms): 22 s on 16 vCPUs (AMD EPYC).", "rev-vdW-DF2 single point on a slab in our DFT code, with a search for lower electronic states, 2 runs (84 atoms): 15 to 220 s each on 16 vCPUs (AMD EPYC).", "r²SCAN+rVV10 single point on a slab in our DFT code, with a search for lower electronic states, 2 runs (84 to 103 atoms): 85 to 123 s each on 16 vCPUs (AMD EPYC).", "optB88-vdW single point on a slab in our DFT code, with a search for lower electronic states, 2 runs (84 to 103 atoms): 29 to 48 s each on 16 vCPUs (AMD EPYC).", "RPBE single point on a slab in our DFT code, with a search for lower electronic states, 2 runs (84 to 103 atoms): 21 to 35 s each on 16 vCPUs (AMD EPYC).", "searches for saddles and their ends with a learned potential, and not DFT (103 atoms): 34 s on one shared H100.", "rev-vdW-DF2 single point on a slab in our DFT code, with a search for lower electronic states (103 atoms): 193 s on 32 vCPUs (Intel Xeon).", "rev-vdW-DF2 force constants of an adsorbate by finite differences in our DFT code, 4 runs (103 atoms): 610 to 1,204 s each on 16 vCPUs (AMD EPYC, Intel Xeon)."]}